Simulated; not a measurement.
{"series": "Exchange of hydroxide, oxide or water for L, with a charge of 0, to give Sn(IV) with 2 × L, at a net charge of 0", "what_changes": "the ligand L", "about": "These values are gathered from the members' own records, and the series may have further members that aren't given here. A pair of members is compared in the methods that have both. The methods disagree on it if two put it in opposite orders, each by more than any stated margin, and it's otherwise too close to tell if one is within that margin. Signs are counted likewise. A percentage is null where the mean size is within the margin. Agreement between methods doesn't show that they're right.", "quantities": [{"quantity": "log₁₀ K of exchange, with 12 outer waters", "methods_and_checks": ["Single points in def2-TZVPD and SMD water, with any CCSD(T) in a local approximation (DLPNO) and near its basis limit, on B3LYP-D4's structures and vibrations of the lowest forms that a learned potential proposed, at 25 °C. Any CCSD(T) has ωB97M-V's outer waters. All methods share their arrangements, which scatter by about 6 kJ/mol a solute, so small differences between members may be chance. We found too few measured constants of this sort to check it. As a rough guide, this is the check of our binding constants. Against 553 binding constants that were measured, or follow from measured constants, ωB97M-V's values with 12 outer waters were 2.5 powers of ten off on average (50% of their mean size), with a mean error of +1.8."], "members": [{"member": "acetate, as C₂H₄O₂", "note": "[Sn(C₂H₃O₂)(OH)₃(H₂O)₂] + C₂H₄O₂ ⇌ [Sn(C₂H₃O₂)₂(OH)₂(H₂O)₂] + H₂O.", "ωB97M-V": 0.6, "PBE0-D3(BJ)": 0.3, "r²SCAN-D4": 0.0, "CCSD(T)": 0.2}, {"member": "catecholate, as C₆H₆O₂", "note": "[Sn(C₆H₄O₂)(OH)₂(H₂O)₂] + C₆H₆O₂ ⇌ [Sn(C₆H₄O₂)₂(H₂O)₂] + 2 H₂O.", "ωB97M-V": 1.6, "PBE0-D3(BJ)": 2.0, "r²SCAN-D4": 1.2}, {"member": "fluoride, as HF", "note": "[SnF(OH)₃(H₂O)₂] + HF ⇌ [SnF₂(OH)₂(H₂O)₂] + H₂O.", "ωB97M-V": 6.8, "PBE0-D3(BJ)": 5.3, "r²SCAN-D4": 4.9, "CCSD(T)": 6.5}, {"member": "glycinate, as C₂H₅NO₂", "note": "[Sn(C₂H₄NO₂)(OH)₃(H₂O)] + C₂H₅NO₂ ⇌ [Sn(C₂H₄NO₂)₂(OH)₂] + 2 H₂O.", "ωB97M-V": 0.0, "PBE0-D3(BJ)": 0.5, "r²SCAN-D4": -1.8, "CCSD(T)": 0.6}, {"member": "malonate, as C₃H₄O₄", "note": "[Sn(C₃H₂O₄)(OH)₂(H₂O)₂] + C₃H₄O₄ ⇌ [Sn(C₃H₂O₄)₂(H₂O)₂] + 2 H₂O.", "ωB97M-V": 1.7, "PBE0-D3(BJ)": 2.5, "r²SCAN-D4": 1.2}, {"member": "oxalate, as C₂H₂O₄", "note": "[Sn(C₂O₄)(OH)₂(H₂O)₂] + C₂H₂O₄ ⇌ [Sn(C₂O₄)₂(H₂O)₂] + 2 H₂O.", "ωB97M-V": 4.0, "PBE0-D3(BJ)": 5.3, "r²SCAN-D4": 3.6, "CCSD(T)": 5.1}, {"member": "peroxide, as H₂O₂", "note": "[Sn(HO₂)(OH)₃(H₂O)₂] + H₂O₂ ⇌ [Sn(HO₂)₂(OH)₂(H₂O)₂] + H₂O.", "ωB97M-V": -1.8, "PBE0-D3(BJ)": -1.2, "r²SCAN-D4": -1.8, "CCSD(T)": -1.9}, {"member": "phosphate, as H₃PO₄", "note": "[Sn(H₂PO₄)(OH)₃(H₂O)₂] + H₃PO₄ ⇌ [Sn(H₂PO₄)₂(OH)₂(H₂O)₂] + H₂O.", "ωB97M-V": 1.7, "PBE0-D3(BJ)": 1.6, "r²SCAN-D4": 0.5}, {"member": "silicate, as H₄SiO₄", "note": "[Sn(H₃SiO₄)(OH)₃(H₂O)₂] + H₄SiO₄ ⇌ [Sn(H₃SiO₄)₂(OH)₂(H₂O)₂] + H₂O.", "ωB97M-V": 3.2, "PBE0-D3(BJ)": 2.4, "r²SCAN-D4": 1.8}], "agreement": {"margin": 0.5, "all methods": {"on_each_member's_sign": {"agree": 6, "disagree": 1, "too_close_to_tell": 2}, "on_each_pair's_order": {"agree": 27, "disagree": 0, "too_close_to_tell": 9}}, "PBE0-D3(BJ) against ωB97M-V": {"on_each_member's_sign": {"agree": 7, "disagree": 0, "too_close_to_tell": 2}, "on_each_pair's_order": {"agree": 29, "disagree": 0, "too_close_to_tell": 7}, "mean_difference": 0.1, "mean_absolute_difference_as_percent_of_the_mean_size": 29.4, "mean_absolute_difference_in_changes_between_members_as_percent_of_their_mean_size": 35.6}, "r²SCAN-D4 against ωB97M-V": {"on_each_member's_sign": {"agree": 6, "disagree": 0, "too_close_to_tell": 3}, "on_each_pair's_order": {"agree": 31, "disagree": 0, "too_close_to_tell": 5}, "mean_difference": -0.911, "mean_absolute_difference_as_percent_of_the_mean_size": 38.3, "mean_absolute_difference_in_changes_between_members_as_percent_of_their_mean_size": 28.0}, "CCSD(T) against ωB97M-V": {"on_each_member's_sign": {"agree": 3, "disagree": 0, "too_close_to_tell": 2}, "on_each_pair's_order": {"agree": 9, "disagree": 0, "too_close_to_tell": 1}, "mean_difference": 0.18, "mean_absolute_difference_as_percent_of_the_mean_size": 18.9, "mean_absolute_difference_in_changes_between_members_as_percent_of_their_mean_size": 18.4}}}, {"quantity": "log₁₀ K of exchange, with no outer waters", "methods_and_checks": ["Single points in def2-TZVPD and SMD water, with any CCSD(T) in a local approximation (DLPNO) and near its basis limit, on B3LYP-D4's structures and vibrations of the lowest forms that a learned potential proposed, at 25 °C. Each species' form was chosen by ωB97M-V, allowing for outer waters, and so needn't be its lowest without them, or in another method. We found too few measured constants of this sort to check it. As a rough guide, this is the check of our binding constants. Against 553 binding constants that were measured, or follow from measured constants, ωB97M-V's values with no outer waters were 9.3 powers of ten off on average (185% of their mean size), with a mean error of +9.3."], "members": [{"member": "acetate, as C₂H₄O₂", "note": "[Sn(C₂H₃O₂)(OH)₃(H₂O)₂] + C₂H₄O₂ ⇌ [Sn(C₂H₃O₂)₂(OH)₂(H₂O)₂] + H₂O.", "ωB97M-V": 1.7, "PBE0-D3(BJ)": 2.6, "r²SCAN-D4": 2.6, "LC-ωPBE-D3(BJ)": 2.2, "CCSD(T)": 1.4}, {"member": "catecholate, as C₆H₆O₂", "note": "[Sn(C₆H₄O₂)(OH)₂(H₂O)₂] + C₆H₆O₂ ⇌ [Sn(C₆H₄O₂)₂(H₂O)₂] + 2 H₂O.", "ωB97M-V": 1.4, "PBE0-D3(BJ)": 1.8, "r²SCAN-D4": 1.6, "LC-ωPBE-D3(BJ)": 2.0}, {"member": "fluoride, as HF", "note": "[SnF(OH)₃(H₂O)₂] + HF ⇌ [SnF₂(OH)₂(H₂O)₂] + H₂O.", "ωB97M-V": 6.8, "PBE0-D3(BJ)": 6.5, "r²SCAN-D4": 7.2, "LC-ωPBE-D3(BJ)": 7.1, "CCSD(T)": 6.5}, {"member": "glycinate, as C₂H₅NO₂", "note": "[Sn(C₂H₄NO₂)(OH)₃(H₂O)] + C₂H₅NO₂ ⇌ [Sn(C₂H₄NO₂)₂(OH)₂] + 2 H₂O.", "ωB97M-V": 6.9, "PBE0-D3(BJ)": 7.3, "r²SCAN-D4": 5.9, "LC-ωPBE-D3(BJ)": 7.8, "CCSD(T)": 7.4}, {"member": "malonate, as C₃H₄O₄", "note": "[Sn(C₃H₂O₄)(OH)₂(H₂O)₂] + C₃H₄O₄ ⇌ [Sn(C₃H₂O₄)₂(H₂O)₂] + 2 H₂O.", "ωB97M-V": 1.0, "PBE0-D3(BJ)": 1.8, "r²SCAN-D4": 1.4, "LC-ωPBE-D3(BJ)": 2.1}, {"member": "oxalate, as C₂H₂O₄", "note": "[Sn(C₂O₄)(OH)₂(H₂O)₂] + C₂H₂O₄ ⇌ [Sn(C₂O₄)₂(H₂O)₂] + 2 H₂O.", "ωB97M-V": 2.0, "PBE0-D3(BJ)": 2.3, "r²SCAN-D4": 1.7, "LC-ωPBE-D3(BJ)": 2.9, "CCSD(T)": 3.1}, {"member": "peroxide, as H₂O₂", "note": "[Sn(HO₂)(OH)₃(H₂O)₂] + H₂O₂ ⇌ [Sn(HO₂)₂(OH)₂(H₂O)₂] + H₂O.", "ωB97M-V": -1.9, "PBE0-D3(BJ)": -1.7, "r²SCAN-D4": -1.0, "LC-ωPBE-D3(BJ)": -2.2, "CCSD(T)": -1.9}, {"member": "phosphate, as H₃PO₄", "note": "[Sn(H₂PO₄)(OH)₃(H₂O)₂] + H₃PO₄ ⇌ [Sn(H₂PO₄)₂(OH)₂(H₂O)₂] + H₂O.", "ωB97M-V": 8.4, "PBE0-D3(BJ)": 9.5, "r²SCAN-D4": 9.1, "LC-ωPBE-D3(BJ)": 9.6}, {"member": "silicate, as H₄SiO₄", "note": "[Sn(H₃SiO₄)(OH)₃(H₂O)₂] + H₄SiO₄ ⇌ [Sn(H₃SiO₄)₂(OH)₂(H₂O)₂] + H₂O.", "ωB97M-V": 2.9, "PBE0-D3(BJ)": 3.4, "r²SCAN-D4": 3.1, "LC-ωPBE-D3(BJ)": 3.6}], "agreement": {"margin": 0.5, "all methods": {"on_each_member's_sign": {"agree": 9, "disagree": 0}, "on_each_pair's_order": {"agree": 28, "disagree": 2, "too_close_to_tell": 6}}, "PBE0-D3(BJ) against ωB97M-V": {"on_each_member's_sign": {"agree": 9, "disagree": 0}, "on_each_pair's_order": {"agree": 30, "disagree": 0, "too_close_to_tell": 6}, "mean_difference": 0.478, "mean_absolute_difference_as_percent_of_the_mean_size": 14.8, "mean_absolute_difference_in_changes_between_members_as_percent_of_their_mean_size": 12.4}, "r²SCAN-D4 against ωB97M-V": {"on_each_member's_sign": {"agree": 9, "disagree": 0}, "on_each_pair's_order": {"agree": 29, "disagree": 0, "too_close_to_tell": 7}, "mean_difference": 0.267, "mean_absolute_difference_as_percent_of_the_mean_size": 15.2, "mean_absolute_difference_in_changes_between_members_as_percent_of_their_mean_size": 17.5}, "LC-ωPBE-D3(BJ) against ωB97M-V": {"on_each_member's_sign": {"agree": 9, "disagree": 0}, "on_each_pair's_order": {"agree": 31, "disagree": 0, "too_close_to_tell": 5}, "mean_difference": 0.656, "mean_absolute_difference_as_percent_of_the_mean_size": 19.7, "mean_absolute_difference_in_changes_between_members_as_percent_of_their_mean_size": 13.4}, "CCSD(T) against ωB97M-V": {"on_each_member's_sign": {"agree": 5, "disagree": 0}, "on_each_pair's_order": {"agree": 8, "disagree": 0, "too_close_to_tell": 2}, "mean_difference": 0.2, "mean_absolute_difference_as_percent_of_the_mean_size": 11.4, "mean_absolute_difference_in_changes_between_members_as_percent_of_their_mean_size": 15.9}}}, {"quantity": "the product's shortest bond from the centre to that ligand, in Å", "methods_and_checks": ["B3LYP-D4 in C-PCM water, with no outer waters. Each species' form was chosen by ωB97M-V, allowing for outer waters, and so needn't be its lowest without them, or in another method."], "members": [{"member": "acetate, as C₂H₄O₂", "note": "In [Sn(C₂H₃O₂)₂(OH)₂(H₂O)₂].", "B3LYP-D4": 2.111}, {"member": "catecholate, as C₆H₆O₂", "note": "In [Sn(C₆H₄O₂)₂(H₂O)₂].", "B3LYP-D4": 2.039}, {"member": "fluoride, as HF", "note": "In [SnF₂(OH)₂(H₂O)₂].", "B3LYP-D4": 1.992}, {"member": "glycinate, as C₂H₅NO₂", "note": "In [Sn(C₂H₄NO₂)₂(OH)₂].", "B3LYP-D4": 2.142}, {"member": "malonate, as C₃H₄O₄", "note": "In [Sn(C₃H₂O₄)₂(H₂O)₂].", "B3LYP-D4": 2.039}, {"member": "oxalate, as C₂H₂O₄", "note": "In [Sn(C₂O₄)₂(H₂O)₂].", "B3LYP-D4": 2.055}, {"member": "peroxide, as H₂O₂", "note": "In [Sn(HO₂)₂(OH)₂(H₂O)₂].", "B3LYP-D4": 2.088}, {"member": "phosphate, as H₃PO₄", "note": "In [Sn(H₂PO₄)₂(OH)₂(H₂O)₂].", "B3LYP-D4": 2.069}, {"member": "silicate, as H₄SiO₄", "note": "In [Sn(H₃SiO₄)₂(OH)₂(H₂O)₂].", "B3LYP-D4": 2.026}]}]}